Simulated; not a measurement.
{"series": "Core levels after adsorption of WCl5 on the close-packed faces of bare metals", "what_changes": "the metal", "about": "These values are gathered from the members' own records, and the series may have further members that aren't given here. A pair of members is compared in the methods that have both. The methods disagree on it if two put it in opposite orders, each by more than any stated margin, and it's otherwise too close to tell if one is within that margin. Signs are counted likewise. A percentage is null where the mean size is within the margin. Agreement between methods doesn't show that they're right.", "quantities": [{"quantity": "W 4f7/2 binding energy from the Fermi level, in eV", "methods_and_checks": ["Plane-wave PAW DFT in VASP 6.6.1, as the difference of total energies with and without a core hole, corrected on a surface for the hole's periodic images. Each functional takes the same structure, which r²SCAN+rVV10 in our DFT code relaxed, mostly from a learned potential's proposal. Each element's binding energies are tied to one measured line, so the functionals' agreement on their size shows little, and it's their changes between members that test them. The runs have a frozen core, and on our test molecules r²SCAN's 2p shifts of Al, Si, P and S were on average 6 to 7% larger than all-electron PySCF's, by up to 0.6 eV, and some metals' were off by as large a share or more. A small shift whose initial- and final-state parts nearly cancel can be off by a larger one. A member with unlike atoms of an element gives the sort that its note names. Unless the quantity names an element, that atom can be of another element from one member to the next, as the one that binds comes first. Outside metals each face has its own zero, its vacuum level, so a change of binding energy between faces includes that of their potentials, and spectra wouldn't show it as it stands. Members can differ in their site and coverage, and their own records have the known errors."], "members": [{"member": "bare Al(111)", "note": "4f7/2 of W in WCl5, bonded to 5 Cl, and to 4 Al of the surface; its own record has a doubt; its sort is unchecked against measurements", "r²SCAN": 31.77, "RPBE": 31.68, "PBEsol": 31.64}, {"member": "bare Co(0001)", "note": "4f7/2 of W in WCl5, bonded to 5 Cl, and to 4 Co of the surface; its own record has a doubt; its sort is unchecked against measurements", "r²SCAN": 32.01, "RPBE": 32.18, "PBEsol": 32.18}, {"member": "bare Cu(111)", "note": "4f7/2 of W in WCl5, bonded to 5 Cl, and to 3 Cu of the surface; its own record has a doubt; its sort is unchecked against measurements", "r²SCAN": 32.0, "RPBE": 32.0, "PBEsol": 31.99}, {"member": "bare Mo(110)", "note": "4f7/2 of W in WCl5, bonded to 5 Cl, and to 2 Mo of the surface; its sort is unchecked against measurements", "r²SCAN": 31.6, "RPBE": 31.65, "PBEsol": 31.66}, {"member": "bare Ru(0001)", "note": "4f7/2 of W in WCl5, bonded to 5 Cl, and to 3 Ru of the surface; its own record has a doubt; its sort is unchecked against measurements", "r²SCAN": 32.11, "RPBE": 32.02, "PBEsol": 32.0}, {"member": "bare Ir(111)", "note": "4f7/2 of W in WCl5, bonded to 5 Cl, and to 3 Ir of the surface; its own record has a doubt; its sort is unchecked against measurements", "r²SCAN": 32.44, "RPBE": 32.38, "PBEsol": 32.38}], "agreement": {"margin": 0.1, "all methods": {"on_each_member's_sign": {"agree": 6, "disagree": 0}, "on_each_pair's_order": {"agree": 11, "disagree": 0, "too_close_to_tell": 4}}, "RPBE against r²SCAN": {"on_each_member's_sign": {"agree": 6, "disagree": 0}, "on_each_pair's_order": {"agree": 11, "disagree": 0, "too_close_to_tell": 4}, "mean_difference": -0.00333, "mean_absolute_difference_as_percent_of_the_mean_size": 0.2, "mean_absolute_difference_in_changes_between_members_as_percent_of_their_mean_size": 34.0}, "PBEsol against r²SCAN": {"on_each_member's_sign": {"agree": 6, "disagree": 0}, "on_each_pair's_order": {"agree": 11, "disagree": 0, "too_close_to_tell": 4}, "mean_difference": -0.0133, "mean_absolute_difference_as_percent_of_the_mean_size": 0.3, "mean_absolute_difference_in_changes_between_members_as_percent_of_their_mean_size": 39.4}}}, {"quantity": "Cl 2p3/2 binding energy from the Fermi level, in eV", "methods_and_checks": ["Plane-wave PAW DFT in VASP 6.6.1, as the difference of total energies with and without a core hole, corrected on a surface for the hole's periodic images. Each functional takes the same structure, which r²SCAN+rVV10 in our DFT code relaxed, mostly from a learned potential's proposal. Each element's binding energies are tied to one measured line, so the functionals' agreement on their size shows little, and it's their changes between members that test them. The runs have a frozen core, and on our test molecules r²SCAN's 2p shifts of Al, Si, P and S were on average 6 to 7% larger than all-electron PySCF's, by up to 0.6 eV, and some metals' were off by as large a share or more. A small shift whose initial- and final-state parts nearly cancel can be off by a larger one. A member with unlike atoms of an element gives the sort that its note names. Unless the quantity names an element, that atom can be of another element from one member to the next, as the one that binds comes first. Outside metals each face has its own zero, its vacuum level, so a change of binding energy between faces includes that of their potentials, and spectra wouldn't show it as it stands. Members can differ in their site and coverage, and their own records have the known errors."], "members": [{"member": "bare Al(111)", "note": "2p3/2 of Cl in WCl5, bonded to W, and to Al of the surface; its sort is unchecked against measurements", "r²SCAN": 198.58, "RPBE": 198.63, "PBEsol": 198.69}, {"member": "bare Co(0001)", "note": "2p3/2 of Cl in WCl5, bonded to W, and to 2 Co of the surface; its sort is unchecked against measurements", "r²SCAN": 199.05, "RPBE": 199.06, "PBEsol": 199.08}, {"member": "bare Cu(111)", "note": "2p3/2 of Cl in WCl5, bonded to W, and to 2 Cu of the surface; its sort is unchecked against measurements", "r²SCAN": 198.5, "RPBE": 198.6, "PBEsol": 198.65}, {"member": "bare Mo(110)", "note": "2p3/2 of Cl in WCl5, bonded to W, and to 3 Mo of the surface; its sort is unchecked against measurements", "r²SCAN": 199.48, "RPBE": 199.53, "PBEsol": 199.58}, {"member": "bare Ru(0001)", "note": "2p3/2 of Cl in WCl5, bonded to W, and to 2 Ru of the surface; its sort is unchecked against measurements", "r²SCAN": 198.92, "RPBE": 199.01, "PBEsol": 199.07}, {"member": "bare Ir(111)", "note": "2p3/2 of Cl in WCl5, bonded to W, and to Ir of the surface; the mean of 2 at 198.08 and 2 at 198.47 in r²SCAN; its sort is unchecked against measurements", "r²SCAN": 198.28, "RPBE": 198.42, "PBEsol": 198.48}], "agreement": {"margin": 0.1, "all methods": {"on_each_member's_sign": {"agree": 6, "disagree": 0}, "on_each_pair's_order": {"agree": 13, "disagree": 0, "too_close_to_tell": 2}}, "RPBE against r²SCAN": {"on_each_member's_sign": {"agree": 6, "disagree": 0}, "on_each_pair's_order": {"agree": 13, "disagree": 0, "too_close_to_tell": 2}, "mean_difference": 0.0733, "mean_absolute_difference_as_percent_of_the_mean_size": 0.0, "mean_absolute_difference_in_changes_between_members_as_percent_of_their_mean_size": 10.5}, "PBEsol against r²SCAN": {"on_each_member's_sign": {"agree": 6, "disagree": 0}, "on_each_pair's_order": {"agree": 13, "disagree": 0, "too_close_to_tell": 2}, "mean_difference": 0.123, "mean_absolute_difference_as_percent_of_the_mean_size": 0.1, "mean_absolute_difference_in_changes_between_members_as_percent_of_their_mean_size": 13.0}}}, {"quantity": "shift from the substrate's own line, of a surface atom that the species has changed, in eV", "methods_and_checks": ["Plane-wave PAW DFT in VASP 6.6.1, as the difference of total energies with and without a core hole, corrected on a surface for the hole's periodic images. Each functional takes the same structure, which r²SCAN+rVV10 in our DFT code relaxed, mostly from a learned potential's proposal. Each element's binding energies are tied to one measured line, so the functionals' agreement on their size shows little, and it's their changes between members that test them. The runs have a frozen core, and on our test molecules r²SCAN's 2p shifts of Al, Si, P and S were on average 6 to 7% larger than all-electron PySCF's, by up to 0.6 eV, and some metals' were off by as large a share or more. A small shift whose initial- and final-state parts nearly cancel can be off by a larger one. A member with unlike atoms of an element gives the sort that its note names. Unless the quantity names an element, that atom can be of another element from one member to the next, as the one that binds comes first. Outside metals each face has its own zero, its vacuum level, so a change of binding energy between faces includes that of their potentials, and spectra wouldn't show it as it stands. Members can differ in their site and coverage, and their own records have the known errors."], "members": [{"member": "bare Al(111)", "note": "2p3/2 of surface Al bonded to 6 Al, and to Cl and W of the species; its sort is unchecked against measurements", "r²SCAN": 0.24, "RPBE": 0.26, "PBEsol": 0.26}, {"member": "bare Co(0001)", "note": "2p3/2 of surface Co bonded to 9 Co, and to Cl and W of the species; its own record has a doubt; its sort is unchecked against measurements", "r²SCAN": -0.14, "RPBE": -0.14, "PBEsol": -0.14}, {"member": "bare Cu(111)", "note": "2p3/2 of surface Cu bonded to 9 Cu, and to Cl and W of the species; its sort is unchecked against measurements", "r²SCAN": -0.08, "RPBE": -0.07, "PBEsol": -0.05}, {"member": "bare Mo(110)", "note": "3d5/2 of surface Mo bonded to 10 Mo, and to Cl of the species; its sort is unchecked against measurements", "r²SCAN": -0.18, "RPBE": -0.2, "PBEsol": -0.19}, {"member": "bare Ru(0001)", "note": "3d5/2 of surface Ru bonded to 9 Ru, and to Cl and W of the species; its sort is unchecked against measurements", "r²SCAN": -0.22, "RPBE": -0.19, "PBEsol": -0.17}, {"member": "bare Ir(111)", "note": "4f7/2 of surface Ir bonded to 9 Ir, and to Cl and W of the species; its sort is unchecked against measurements", "r²SCAN": -0.2, "RPBE": -0.19, "PBEsol": -0.17}], "agreement": {"margin": 0.1, "all methods": {"on_each_member's_sign": {"agree": 5, "disagree": 0, "too_close_to_tell": 1}, "on_each_pair's_order": {"agree": 7, "disagree": 0, "too_close_to_tell": 8}}, "RPBE against r²SCAN": {"on_each_member's_sign": {"agree": 5, "disagree": 0, "too_close_to_tell": 1}, "on_each_pair's_order": {"agree": 7, "disagree": 0, "too_close_to_tell": 8}, "mean_difference": 0.00833, "mean_absolute_difference_as_percent_of_the_mean_size": 8.5, "mean_absolute_difference_in_changes_between_members_as_percent_of_their_mean_size": 11.5}, "PBEsol against r²SCAN": {"on_each_member's_sign": {"agree": 5, "disagree": 0, "too_close_to_tell": 1}, "on_each_pair's_order": {"agree": 7, "disagree": 0, "too_close_to_tell": 8}, "mean_difference": 0.02, "mean_absolute_difference_as_percent_of_the_mean_size": 13.2, "mean_absolute_difference_in_changes_between_members_as_percent_of_their_mean_size": 14.8}}}]}